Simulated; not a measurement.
{"material": "Al0.67Sc0.33N with Si on 4.17% of the cation sites and C on 4.17% of the anion sites, stress-free", "series": ["Wurtzites with 2 Si on cation sites and 2 C on anion sites, in a cell of 48 formula units, stress-free: the host changes", "Al0.67Sc0.33N with n Si on cation sites and n C on anion sites, in a cell of 48 formula units, stress-free: the number n changes", "Al0.67Sc0.33N with 2 X on cation sites and 2 C on anion sites, in a cell of 48 formula units, stress-free: the element X changes"], "method": "Plane-wave PAW DFT in our DFT code, with static nuclei, in a neutral periodic cell of 48 formula units, Al30Sc16Si2C2N46. Structures were searched with the learned potential PET-MAD, which also proposed the steps, and relaxed on r²SCAN+rVV10's forces at the k-point (¼, ¼, ¼). Values in r²SCAN, PBEsol and LDA are each relaxed again in that functional, on its own lattice, and HSE06's are single points on the r²SCAN+rVV10 structures. Energies, gaps and charges are taken on four k-points that include Γ, after a search for lower electronic states, which also tries spin in the main method, and in the others if the gap is narrow. A gap is between the last filled and the first empty level there, a defect's included. The smooth cutoff is centred at 570 eV, or 510 eV in HSE06. The cell's size and c/a are free, and it keeps its hexagonal or cubic shape. The cations are in one fixed quasi-random arrangement. Coordinations are Hoppe's effective ones, with their weighted bond lengths. PET-MAD tried each compensating vacancy or guest anion on each site in turn, separately in each stress-free phase. The layered structure is the wurtzite's own cell, relaxed with each column's mean buckling held at zero, so it needn't be a minimum. Rock salt and zinc blende have a quasi-random arrangement of their own. Two cells' levels are lined up by the mean electrostatic potential at their N atoms. There is no vibrational, surface or interface energy.", "known_errors": ["The checks against measurements give mean differences, for r²SCAN+rVV10 unless another method is named. Our marks were set beforehand. A value's is in brackets, and changes between compositions or stresses have to be within 50% of their size, with 80% going the right way.", "The lattice constant a, against AlScN and GaScN films: 0.8% off on 13 values (mark 1%); the changes are 31% off; 9 of 9 go the right way. This met our marks.", "The ratio c/a, against AlScN, AlBN, GaScN and ZnMgO films: 0.9% off on 20 values (mark 1.5%); the changes are 33% off; 12 of 12 go the right way. This met our marks.", "The HSE06 gap, against AlScN, AlBN, AlYN and ZnMgO films: 12% off on 13 values (mark 10%); the changes are 39% off; 7 of 8 go the right way. This missed our marks.", "The dopant's share past which rock salt is lower than wurtzite, against where it first appears in films: 33% off on 4 values (mark 25%). This missed our marks. It's 49% against 35 to 40% in AlScN, 37% against 58% in ZnMgO, and 19% against 30% in AlCrN.", "Other dopants weren't checked, nor the effects of vacancies or strain.", "VASP's r²SCAN+rVV10 differs by 1% on 7 energies (of 339 meV per formula unit on average).", "In undoped crystals, on 33 energies (of 350 meV per formula unit on average), the differences from the RPA are 3% for r²SCAN+rVV10, 5% for r²SCAN, 9% for PBEsol, 6% for LDA and 4% for HSE06.", "A doped cell's stress-free phases are searched twice, the second time harder. So a lower form may remain.", "Another quasi-random arrangement of the dopants changed 36 energies between phases by 5% on average, and 27 meV per formula unit at most."], "energy_over_the_wurtzite_phase_meV_per_formula_unit": {"layered hexagonal (held flat)": {"r²SCAN+rVV10": 112.2, "r²SCAN": 122.3, "PBEsol": 74.4, "LDA": 66.0, "HSE06": 110.9, "methods_agree_on_the_sign": "yes"}, "rock salt": {"r²SCAN+rVV10": 157.2, "r²SCAN": 202.1, "PBEsol": 74.0, "LDA": 52.4, "HSE06": 164.3, "methods_agree_on_the_sign": "yes"}, "zinc blende": {"r²SCAN+rVV10": 102.9, "r²SCAN": 101.2, "PBEsol": 97.7, "LDA": 102.4, "HSE06": 106.4, "methods_agree_on_the_sign": "yes"}}, "lowest_of_these": {"r²SCAN+rVV10": "wurtzite", "r²SCAN": "wurtzite", "PBEsol": "wurtzite", "LDA": "wurtzite", "HSE06": "wurtzite"}, "changes": {"from": "AlN with Sc on 33.3% of the cation sites, stress-free", "the layered hexagonal (held flat) phase's energy over the wurtzite phase's, in meV per formula unit": {"r²SCAN+rVV10": 36.6, "r²SCAN": 36.0, "PBEsol": 33.7, "LDA": 35.0, "HSE06": 36.8, "methods_agree_on_the_sign": "yes"}, "the rock salt phase's energy over the wurtzite phase's, in meV per formula unit": {"r²SCAN+rVV10": 55.3, "r²SCAN": 54.7, "PBEsol": 47.6, "LDA": 49.1, "HSE06": 55.3, "methods_agree_on_the_sign": "yes"}, "the zinc blende phase's energy over the wurtzite phase's, in meV per formula unit": {"r²SCAN+rVV10": -0.7, "r²SCAN": -0.9, "PBEsol": -1.2, "LDA": -0.8, "HSE06": -0.5, "methods_agree_on_the_sign": "too close to tell"}, "the wurtzite phase's gap, in eV": {"r²SCAN+rVV10": -1.17, "r²SCAN": -1.19, "PBEsol": -1.07, "LDA": -1.09, "HSE06": -1.24, "methods_agree_on_the_sign": "yes"}, "the wurtzite phase's last filled and first empty levels, in eV": {"HSE06": [1.04, -0.19]}}, "phases": {"wurtzite": {"search": "PET-MAD relaxed 171 starts, of which 171 kept this phase, and r²SCAN+rVV10 refined 18.", "r²SCAN+rVV10": {"a_A": 3.265, "c_A": 4.978, "c_over_a": 1.525, "mean_u": 0.397, "least_and_most_buckling_of_a_column_A": [0.28, 0.67], "volume_per_cation_site_A3": 22.98, "by_element": {"Al": {"coordination": 4.0, "bond_A": 1.911, "bader_charge_e": 2.49}, "Sc": {"coordination": 4.0, "bond_A": 2.082, "bader_charge_e": 1.88}, "Si": {"coordination": 4.0, "bond_A": 1.794, "bader_charge_e": 3.1}, "N": {"coordination": 3.7, "bond_A": 1.937, "bader_charge_e": -2.29}, "C": {"coordination": 3.9, "bond_A": 1.991, "bader_charge_e": -2.91}}}, "r²SCAN": {"a_A": 3.267, "c_A": 4.995}, "PBEsol": {"a_A": 3.271, "c_A": 4.958}, "LDA": {"a_A": 3.248, "c_A": 4.904}, "gap_eV": {"r²SCAN+rVV10": 2.53, "r²SCAN": 2.56, "PBEsol": 2.12, "LDA": 2.05, "HSE06": 3.34}, "lowest_sites_found": [{"what": "C", "bonded_sites": ["Al", "Al", "Al", "Si"], "nearest_dopant_A": 2.0}, {"what": "C", "bonded_sites": ["Al", "Al", "Al", "Sc"], "nearest_dopant_A": 5.0}]}, "layered hexagonal (held flat)": {"r²SCAN+rVV10": {"a_A": 3.419, "c_A": 4.313, "c_over_a": 1.262, "mean_u": 0.5, "least_and_most_buckling_of_a_column_A": [0.0, 0.0], "volume_per_cation_site_A3": 21.83, "by_element": {"Al": {"coordination": 4.5, "bond_A": 1.975, "bader_charge_e": 2.51}, "Sc": {"coordination": 4.8, "bond_A": 2.112, "bader_charge_e": 1.87}, "Si": {"coordination": 4.1, "bond_A": 1.851, "bader_charge_e": 3.07}, "N": {"coordination": 4.4, "bond_A": 2.004, "bader_charge_e": -2.29}, "C": {"coordination": 4.7, "bond_A": 2.012, "bader_charge_e": -2.85}}}, "r²SCAN": {"a_A": 3.423, "c_A": 4.321}, "PBEsol": {"a_A": 3.425, "c_A": 4.298}, "LDA": {"a_A": 3.399, "c_A": 4.255}, "gap_eV": {"r²SCAN+rVV10": 1.31, "r²SCAN": 1.34, "PBEsol": 0.92, "LDA": 0.81, "HSE06": 2.16}, "last_filled_and_first_empty_levels'_shifts_from_the_wurtzite_phase_eV": {"HSE06": [0.85, -0.34]}}, "rock salt": {"search": "PET-MAD relaxed 171 starts, of which 171 kept this phase, and r²SCAN+rVV10 refined 18.", "r²SCAN+rVV10": {"a_A": 4.215, "volume_per_cation_site_A3": 18.72, "by_element": {"Al": {"coordination": 5.8, "bond_A": 2.069, "bader_charge_e": 2.52}, "Sc": {"coordination": 5.9, "bond_A": 2.165, "bader_charge_e": 1.88}, "Si": {"coordination": 5.4, "bond_A": 1.976, "bader_charge_e": 2.99}, "N": {"coordination": 5.7, "bond_A": 2.092, "bader_charge_e": -2.31}, "C": {"coordination": 5.6, "bond_A": 2.068, "bader_charge_e": -2.78}}}, "r²SCAN": {"a_A": 4.221}, "PBEsol": {"a_A": 4.212}, "LDA": {"a_A": 4.177}, "gap_eV": {"r²SCAN+rVV10": 1.6, "r²SCAN": 1.63, "PBEsol": 1.12, "LDA": 1.05, "HSE06": 2.35}, "last_filled_and_first_empty_levels'_shifts_from_the_wurtzite_phase_eV": {"HSE06": [0.29, -0.7]}, "lowest_sites_found": [{"what": "C", "bonded_sites": ["Al", "Al", "Al", "Sc", "Sc", "Si"], "nearest_dopant_A": 2.1}, {"what": "C", "bonded_sites": ["Al", "Al", "Al", "Sc", "Sc", "Si"], "nearest_dopant_A": 2.1}]}, "zinc blende": {"search": "PET-MAD relaxed 171 starts, of which 171 kept this phase, and r²SCAN+rVV10 refined 14.", "r²SCAN+rVV10": {"a_A": 4.53, "volume_per_cation_site_A3": 23.24, "by_element": {"Al": {"coordination": 4.0, "bond_A": 1.915, "bader_charge_e": 2.48}, "Sc": {"coordination": 4.0, "bond_A": 2.074, "bader_charge_e": 1.87}, "Si": {"coordination": 4.0, "bond_A": 1.815, "bader_charge_e": 3.04}, "N": {"coordination": 3.8, "bond_A": 1.946, "bader_charge_e": -2.27}, "C": {"coordination": 3.8, "bond_A": 1.93, "bader_charge_e": -2.98}}}, "r²SCAN": {"a_A": 4.537}, "PBEsol": {"a_A": 4.532}, "LDA": {"a_A": 4.495}, "gap_eV": {"r²SCAN+rVV10": 2.58, "r²SCAN": 2.6, "PBEsol": 2.17, "LDA": 2.16, "HSE06": 3.23}, "last_filled_and_first_empty_levels'_shifts_from_the_wurtzite_phase_eV": {"HSE06": [-0.4, -0.51]}, "lowest_sites_found": [{"what": "C", "bonded_sites": ["Al", "Al", "Al", "Si"], "nearest_dopant_A": 2.0}, {"what": "C", "bonded_sites": ["Al", "Al", "Al", "Si"], "nearest_dopant_A": 2.0}]}}, "r²SCAN+rVV10_structure_of_the_wurtzite_phase": {"cell_A": [[9.795, 0.0, 0.0], [0.0, 11.31, 0.0], [0.0, 0.0, 9.956]], "fractional_positions": {"Al": "0.9988 0.0104 0.0014; 0.1661 0.2441 0.0029; 0.9980 0.1612 0.2528; 0.9927 0.0076 0.5061; 0.1538 0.2546 0.5014; 0.9957 0.1723 0.7535; 0.1639 0.4109 0.7564; 0.1547 0.9242 0.2585; 0.9900 0.4943 0.5115; 0.9932 0.6716 0.7488; 0.1592 0.9215 0.7483; 0.3316 0.1676 0.2613; 0.5083 0.4079 0.2610; 0.5094 0.2476 0.4995; 0.3402 0.4969 0.0102; 0.5053 0.7457 0.9984; 0.5136 0.9168 0.2590; 0.5144 0.7489 0.5076; 0.5053 0.9105 0.7451; 0.8319 0.2447 0.9999; 0.6703 0.1605 0.2585; 0.6746 0.9980 0.5059; 0.8322 0.2504 0.5040; 0.6721 0.1652 0.7491; 0.6586 0.4966 0.9982; 0.8392 0.9217 0.2608; 0.6781 0.4985 0.5066; 0.8290 0.7521 0.5066; 0.6757 0.6658 0.7522; 0.8381 0.9229 0.7483", "Sc": "0.1595 0.4158 0.2340; 0.9963 0.5009 0.9708; 0.1599 0.7582 0.0039; 0.1571 0.7529 0.4907; 0.3338 0.9975 0.0016; 0.4988 0.2522 0.0022; 0.3373 0.9963 0.4748; 0.3292 0.1614 0.7307; 0.5029 0.4157 0.7389; 0.3405 0.6754 0.2417; 0.3304 0.4948 0.4853; 0.3311 0.6685 0.7485; 0.6681 0.9997 0.9960; 0.8340 0.4129 0.2460; 0.8316 0.7578 0.9952; 0.6734 0.6633 0.2500", "Si": "0.9914 0.6716 0.2600; 0.8309 0.4139 0.7558", "N": "0.9956 0.0022 0.1943; 0.1626 0.2352 0.1945; 0.9927 0.1684 0.4452; 0.1432 0.4137 0.4416; 0.9968 0.0103 0.6950; 0.1483 0.2548 0.6915; 0.9984 0.1735 0.9444; 0.1815 0.4089 0.9595; 0.9918 0.5299 0.1879; 0.1415 0.7527 0.2237; 0.9781 0.6560 0.4386; 0.1440 0.9269 0.4469; 0.1507 0.7580 0.7020; 0.9976 0.6746 0.9353; 0.1516 0.9290 0.9390; 0.5034 0.2450 0.2150; 0.3301 0.1864 0.4585; 0.5208 0.4115 0.4552; 0.3344 0.9802 0.6952; 0.5152 0.2407 0.6900; 0.3240 0.1705 0.9404; 0.4970 0.4261 0.9455; 0.3488 0.4916 0.2095; 0.5153 0.7623 0.1869; 0.3483 0.6770 0.4533; 0.5266 0.9063 0.4502; 0.3181 0.4931 0.6932; 0.5179 0.7470 0.6963; 0.3391 0.6610 0.9693; 0.5031 0.9001 0.9336; 0.6755 0.9989 0.2072; 0.8339 0.2357 0.1905; 0.6728 0.1623 0.4503; 0.8318 0.4119 0.4525; 0.6713 0.0010 0.6989; 0.8311 0.2595 0.6983; 0.6749 0.1717 0.9369; 0.8126 0.4054 0.9366; 0.6569 0.4891 0.1877; 0.8526 0.7586 0.2074; 0.6722 0.6614 0.4583; 0.8368 0.9167 0.4527; 0.6905 0.5009 0.6978; 0.8327 0.7566 0.6994; 0.6609 0.6565 0.9445; 0.8471 0.9292 0.9362", "C": "0.9895 0.4957 0.7164; 0.3365 0.9952 0.2250"}}, "run_times": ["one phase's search with PET-MAD, and its r²SCAN+rVV10 relaxations in our DFT code, 6 runs (96 atoms): 474 to 2,886 s each on 8 vCPUs (AMD EPYC 9755, Intel Xeon).", "one route's r²SCAN+rVV10 relaxations and elastic bands in our DFT code, with starts and steps from PET-MAD (96 atoms): 688 s on 8 vCPUs (AMD EPYC 9755).", "r²SCAN+rVV10 single points in our DFT code, with a search for lower electronic states and Bader charges (96 atoms): 780 s on 8 vCPUs (AMD EPYC 9755).", "the phases, bands and saddle relaxed again in r²SCAN, in our DFT code, with steps from PET-MAD (96 atoms): 604 s on 8 vCPUs (AMD EPYC 9755).", "r²SCAN single points in our DFT code, with a search for lower electronic states (96 atoms): 338 s on 8 vCPUs (AMD EPYC 9755).", "the phases, bands and saddle relaxed again in PBEsol, in our DFT code, with steps from PET-MAD (96 atoms): 479 s on 8 vCPUs (AMD EPYC 9755).", "PBEsol single points in our DFT code, with a search for lower electronic states (96 atoms): 78 s on 8 vCPUs (AMD EPYC 9755).", "the phases, bands and saddle relaxed again in LDA, in our DFT code, with steps from PET-MAD (96 atoms): 494 s on 8 vCPUs (AMD EPYC 9755).", "LDA single points in our DFT code, with a search for lower electronic states (96 atoms): 85 s on 8 vCPUs (AMD EPYC 9755).", "HSE06 single points in our DFT code, with a search for lower electronic states (96 atoms): 52 s on one H100."]}